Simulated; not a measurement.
{"material": "amorphous Nb₀.₇Hf₀.₃O₂.₃₅ on 4H-SiC", "family": "amorphous insulators on GaN and silicon carbide", "design": {"channel": "4H-SiC", "host": "Nb", "guest": "Hf", "share": 0.3, "nitrogen": 0}, "what": "one cell of amorphous Nb₀.₇Hf₀.₃O₂.₃₅", "formula": "Hf9Nb20O68", "method": "Quenched from the melt with the learned potential PET-MAD, which also gave the vibrations, and relaxed with its cell in r²SCAN (our DFT code). The gap with vibrations is from one snapshot, so its difference from the gap at rest is noisy. A gap is at Γ. It passes over one filled level for every 20 anions, and up to as many empty ones that are spread over fewer than ten atoms. Our DFT code is version 0.2.0, and VASP is version 6.6.1, in our patched build r10. PET-MAD gives forces in two ways, as the gradient of its energy and by a quicker direct prediction, which needn't agree with it. This cell was quenched with the gradient, and the glasses in the method's own check against measurements with the direct forces. The optical permittivity is from r²SCAN in VASP.", "check_against_measurements": {"summary": "Barriers for holes were compared with 18 photoemission values from three groups, mostly of simple oxides on GaN. A change of insulator within one group's values was 0.63 eV off, against 1.03 eV for predicting no change, but among the metal oxides alone it was hardly better than predicting no change. Barriers for electrons failed the same check (1.6 eV off, no better than no change), and oxynitrides, the interface's own dipole and the other properties are unchecked.", "properties": {"barrier for holes": {"bar": "missed, with an error in a change of 0.63 eV, where 0.5 was allowed and predicting no change gives 1.03", "least_change_taken_as_resolved": "0.65 eV"}}, "failed": {"barrier for electrons": "an error in a change of 1.63 eV, against a bar of 0.50 and 1.60 for predicting no change"}}, "known_limit": "Against 12 measured cases on GaN and SiC, ten of this method's conduction edges were within about 0.8 eV, as often high as low. MgO's was about 3 eV too low, and that of an oxide of Al and Ti 1.5 eV too high. So a change in the barrier for electrons between insulators was no better than predicting none.", "caveats": ["By our own rule, a cell is partly crystallised if its cations' strongest Bragg peak is over half a perfect crystal's. Glassy ones have 0.15 to 0.4 of it, and some lie between.", "The hybrid's gaps of these glasses can miss those of real films by about 2 eV either way. Silica's is 9.9 eV against a measured 8.9 (Afanas'ev and Stesmans, 2000), and MgO's barriers on GaN are 2.3 eV for holes and 0.1 for electrons, against a measured 1.2 and 2.8 (Supardan and colleagues, 2019)."], "quench_ps": 14.1, "partly_crystallised": false, "density_g_cm3": 4.945, "optical_permittivity_zz": 3.862, "gap_ev": {"r2scan": 3.662, "hse06": 4.72, "dielectric_dependent_pbe0": 5.569, "dielectric_dependent_pbe0_with_vibrations": 5.302}, "cations": {"Hf": {"anions_around": 5.667, "median_bond_angstrom": 2.056}, "Nb": {"anions_around": 5.35, "median_bond_angstrom": 1.925}}, "largest_force_left_ev_angstrom": 0.052, "structure_from_learned_potential": {"lattice_angstrom": [[11.517, 0.0, 0.0], [0.0, 11.517, 0.0], [0.0, 0.0, 11.517]], "sites_fractional": [["O", 0.4011, 0.4402, 0.9828], ["Nb", 0.7014, 0.5902, 0.4747], ["O", 0.2914, 0.6301, 0.6969], ["O", 0.2314, 0.2456, 0.837], ["Nb", 0.837, 0.775, 0.2648], ["O", 0.6098, 0.0935, 0.2224], ["O", 0.4672, 0.3959, 0.7767], ["Nb", 0.2105, 0.3223, 0.1681], ["O", 0.5157, 0.1888, 0.9451], ["O", 0.2757, 0.78, 0.2811], ["Nb", 0.0786, 0.2795, 0.8062], ["O", 0.3377, 0.9688, 0.3905], ["O", 0.3586, 0.7805, 0.5247], ["O", 0.1336, 0.0363, 0.2791], ["O", 0.3274, 0.4224, 0.2361], ["Hf", 0.0217, 0.4971, 0.9771], ["Nb", 0.4731, 0.4536, 0.297], ["Nb", 0.3617, 0.9768, 0.5739], ["O", 0.7332, 0.3334, 0.1822], ["Nb", 0.2092, 0.3368, 0.4881], ["O", 0.1882, 0.9622, 0.5703], ["O", 0.0361, 0.1337, 0.7529], ["O", 0.8355, 0.7365, 0.7359], ["Hf", 0.5061, 0.5356, 0.8894], ["O", 0.1434, 0.4414, 0.0918], ["O", 0.7681, 0.2119, 0.9814], ["O", 0.8951, 0.8975, 0.1213], ["O", 0.1696, 0.8859, 0.0988], ["O", 0.9406, 0.8158, 0.9318], ["O", 0.0262, 0.3745, 0.6752], ["O", 0.0506, 0.6605, 0.681], ["O", 0.4188, 0.6885, 0.8928], ["Hf", 0.1554, 0.5203, 0.676], ["O", 0.1309, 0.4652, 0.8417], ["O", 0.0007, 0.7604, 0.242], ["O", 0.5234, 0.9462, 0.5434], ["O", 0.693, 0.8519, 0.1593], ["O", 0.1605, 0.7914, 0.8395], ["O", 0.8628, 0.1705, 0.2515], ["O", 0.5374, 0.5031, 0.1603], ["Nb", 0.3105, 0.7573, 0.7911], ["Hf", 0.3795, 0.2888, 0.9175], ["Hf", 0.0239, 0.1693, 0.3271], ["O", 0.81, 0.5092, 0.5629], ["O", 0.0715, 0.6537, 0.0299], ["O", 0.825, 0.6716, 0.3899], ["O", 0.8886, 0.448, 0.0895], ["O", 0.6512, 0.7448, 0.5159], ["Nb", 0.9929, 0.7852, 0.7664], ["Nb", 0.6596, 0.1169, 0.9132], ["O", 0.6692, 0.5209, 0.3332], ["O", 0.1944, 0.2628, 0.3325], ["O", 0.3712, 0.1219, 0.6116], ["O", 0.5654, 0.258, 0.5945], ["O", 0.888, 0.5433, 0.8678], ["O", 0.3942, 0.9761, 0.1521], ["O", 0.7916, 0.9983, 0.8973], ["Nb", 0.6752, 0.9133, 0.4942], ["Hf", 0.8829, 0.2744, 0.0993], ["O", 0.9921, 0.3053, 0.9407], ["O", 0.7055, 0.7547, 0.9319], ["O", 0.7523, 0.9871, 0.6124], ["Hf", 0.6952, 0.2205, 0.3165], ["O", 0.9963, 0.313, 0.4236], ["O", 0.6695, 0.0885, 0.4427], ["O", 0.3736, 0.3672, 0.4555], ["O", 0.9927, 0.917, 0.6818], ["Hf", 0.8953, 0.3577, 0.5512], ["O", 0.7558, 0.285, 0.4675], ["O", 0.5481, 0.3137, 0.3225], ["O", 0.9741, 0.0698, 0.4719], ["O", 0.8392, 0.2266, 0.6546], ["O", 0.2974, 0.2354, 0.068], ["O", 0.3658, 0.895, 0.7282], ["Nb", 0.4062, 0.7638, 0.381], ["O", 0.5344, 0.8592, 0.3173], ["Nb", 0.065, 0.0564, 0.6015], ["O", 0.5549, 0.4977, 0.5483], ["Nb", 0.0386, 0.8004, 0.0833], ["O", 0.6114, 0.9762, 0.0097], ["O", 0.2823, 0.3884, 0.6422], ["O", 0.4451, 0.6077, 0.368], ["O", 0.7822, 0.8952, 0.3678], ["Nb", 0.5585, 0.9555, 0.1773], ["Nb", 0.7047, 0.1587, 0.5959], ["Nb", 0.2601, 0.9441, 0.2479], ["Nb", 0.7743, 0.8826, 0.0037], ["O", 0.1374, 0.4795, 0.5011], ["Hf", 0.714, 0.5048, 0.1415], ["O", 0.6619, 0.53, 0.9722], ["O", 0.6474, 0.1291, 0.7552], ["O", 0.1506, 0.1999, 0.5608], ["O", 0.6286, 0.5794, 0.7577], ["Nb", 0.4635, 0.381, 0.6045], ["O", 0.7925, 0.6574, 0.1592], ["Nb", 0.7568, 0.6307, 0.8354], ["O", 0.0504, 0.2441, 0.1634]]}, "structure_after_r2scan": {"lattice_angstrom": [[11.179, -0.19, 0.078], [-0.19, 11.675, 0.181], [0.078, 0.181, 11.718]], "sites_fractional": [["O", 0.4082, 0.4246, 0.0036], ["Nb", 0.7126, 0.5886, 0.4751], ["O", 0.2924, 0.624, 0.7008], ["O", 0.2255, 0.2501, 0.8449], ["Nb", 0.8457, 0.7833, 0.2565], ["O", 0.6029, 0.0879, 0.2222], ["O", 0.461, 0.4011, 0.793], ["Nb", 0.2097, 0.3277, 0.1703], ["O", 0.5064, 0.177, 0.9531], ["O", 0.2625, 0.7889, 0.2804], ["Nb", 0.071, 0.2893, 0.8102], ["O", 0.3299, 0.9751, 0.3872], ["O", 0.3181, 0.783, 0.5134], ["O", 0.1194, 0.036, 0.2666], ["O", 0.3143, 0.4319, 0.2525], ["Hf", 0.025, 0.5019, 0.9745], ["Nb", 0.4716, 0.4584, 0.3026], ["Nb", 0.3795, 0.9453, 0.56], ["O", 0.7304, 0.3408, 0.1917], ["Nb", 0.2141, 0.3436, 0.4777], ["O", 0.2292, 0.0037, 0.6064], ["O", 0.0278, 0.1459, 0.7486], ["O", 0.836, 0.7481, 0.7389], ["Hf", 0.5058, 0.5306, 0.9075], ["O", 0.1556, 0.438, 0.0747], ["O", 0.7557, 0.2239, 0.9869], ["O", 0.9152, 0.8987, 0.1154], ["O", 0.1822, 0.8909, 0.0892], ["O", 0.9467, 0.817, 0.9289], ["O", 0.0108, 0.3744, 0.674], ["O", 0.0531, 0.6664, 0.6789], ["O", 0.4152, 0.6756, 0.9046], ["Hf", 0.1446, 0.5201, 0.665], ["O", 0.1249, 0.4635, 0.8318], ["O", 0.011, 0.7572, 0.2316], ["O", 0.5167, 0.8711, 0.4683], ["O", 0.7103, 0.8768, 0.161], ["O", 0.1693, 0.7912, 0.8364], ["O", 0.8507, 0.1697, 0.253], ["O", 0.534, 0.5138, 0.1655], ["Nb", 0.3201, 0.7441, 0.7923], ["Hf", 0.3758, 0.282, 0.9313], ["Hf", 0.0153, 0.1657, 0.3266], ["O", 0.8187, 0.5007, 0.5544], ["O", 0.0836, 0.6528, 0.0254], ["O", 0.8292, 0.6706, 0.3761], ["O", 0.8898, 0.4553, 0.089], ["O", 0.6871, 0.7377, 0.5319], ["Nb", 0.0005, 0.7866, 0.7644], ["Nb", 0.657, 0.1175, 0.9158], ["O", 0.6625, 0.5187, 0.3387], ["O", 0.1881, 0.2595, 0.3358], ["O", 0.4891, 0.0556, 0.59], ["O", 0.5447, 0.2699, 0.6143], ["O", 0.8953, 0.5622, 0.8695], ["O", 0.3843, 0.0008, 0.1478], ["O", 0.8057, 0.0165, 0.9163], ["Nb", 0.6842, 0.9009, 0.4927], ["Hf", 0.8732, 0.2816, 0.1031], ["O", 0.9834, 0.309, 0.9434], ["O", 0.7038, 0.7642, 0.9351], ["O", 0.7226, 0.9785, 0.6198], ["Hf", 0.6792, 0.2165, 0.3153], ["O", 0.9828, 0.3002, 0.4268], ["O", 0.664, 0.0773, 0.441], ["O", 0.3827, 0.3767, 0.4647], ["O", 0.0139, 0.9206, 0.6803], ["Hf", 0.8793, 0.3391, 0.5506], ["O", 0.7253, 0.2816, 0.4678], ["O", 0.5311, 0.3116, 0.3105], ["O", 0.9982, 0.0685, 0.4805], ["O", 0.8171, 0.2026, 0.642], ["O", 0.2903, 0.2302, 0.0816], ["O", 0.3998, 0.8619, 0.7093], ["Nb", 0.3951, 0.7622, 0.3762], ["O", 0.5054, 0.8312, 0.2564], ["Nb", 0.0793, 0.0688, 0.614], ["O", 0.5602, 0.5123, 0.5595], ["Nb", 0.0522, 0.7992, 0.0737], ["O", 0.6045, 0.9684, 0.0], ["O", 0.2797, 0.4013, 0.6443], ["O", 0.4361, 0.6104, 0.3751], ["O", 0.7995, 0.891, 0.3748], ["Nb", 0.5484, 0.9578, 0.1597], ["Nb", 0.6664, 0.149, 0.5906], ["Nb", 0.2545, 0.9519, 0.246], ["Nb", 0.7836, 0.8876, 0.0055], ["O", 0.1356, 0.4791, 0.4948], ["Hf", 0.716, 0.5129, 0.15], ["O", 0.6684, 0.5367, 0.9826], ["O", 0.6398, 0.1265, 0.764], ["O", 0.1667, 0.2169, 0.5693], ["O", 0.6265, 0.5836, 0.7724], ["Nb", 0.4589, 0.4, 0.6227], ["O", 0.7881, 0.6715, 0.1557], ["Nb", 0.7563, 0.6425, 0.8448], ["O", 0.0433, 0.2586, 0.1716]]}, "run_times": ["r²SCAN and HSE06 on the channel's crystal in our DFT code (8 atoms): 8 s on 16 vCPUs (Intel Xeon).", "melt and quench of the insulator on the channel with PET-MAD, 10 runs (274 atoms): 1,263 to 2,039 s each on 16 vCPUs (AMD EPYC).", "r²SCAN relaxation of the stack in our DFT code, 10 runs (370 atoms): 253 to 561 s each on 16 vCPUs (AMD EPYC, Intel Xeon).", "melt, quench and vibrations of the glass with PET-MAD, on its energy's gradient, 6 runs (97 atoms): 3,056 to 4,097 s each on 4 vCPUs (AMD EPYC).", "r²SCAN relaxation of the glass in our DFT code, 6 runs (97 atoms): 85 to 609 s each on 16 vCPUs (AMD EPYC).", "levels of the glass in our DFT code, once with HSE06 and twice with dielectric-dependent PBE0, 6 runs (97 atoms): 247 to 497 s each on 16 vCPUs (AMD EPYC, Intel Xeon)."]}